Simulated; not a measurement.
{"formula": "LaCu2SnN", "space_group": "Cmcm", "property": "electric field gradients and quadrupole couplings", "method": {"name": "r²SCAN", "program": "dft", "known_error": "In our tests on 74 crystals, 83 quadrupole couplings of various elements lay typically 10% from the measured ones, and within 25% four times in five, though small ones can be far off."}, "notes": ["The gradients are for atoms at rest. Vzz is the tensor's principal value of largest size. A coupling is the size of eQVzz/h, for the isotope's tabulated quadrupole moment Q (Stone, IAEA, INDC(NDS)-0833, 2021).", "Spin–orbit coupling is left out, which can move the gradients at and beside Sn. In our tests it moved some heavy elements' by next to nothing, and Bi's in Bi₂Se₃ by over half."], "caution": "Some of these results are doubtful; see the notes after them.", "values": {"sites": {"La": {"Vzz_1e21_V_per_m2": 22.4, "asymmetry": 0.4, "isotope": "139La", "quadrupole_coupling_size_MHz": 111, "highest_NQR_line_MHz": 23.5}, "Cu": {"Vzz_1e21_V_per_m2": -5.64, "asymmetry": 0.81, "Vzz_axis": "towards a neighbouring N", "isotope": "63Cu", "quadrupole_coupling_size_MHz": 30.0, "highest_NQR_line_MHz": 16.6}, "Sn": {"Vzz_1e21_V_per_m2": -21.2, "asymmetry": 0.06}, "N": {"Vzz_1e21_V_per_m2": 4.51, "asymmetry": 0.27, "isotope": "14N", "quadrupole_coupling_size_MHz": 2.23, "highest_NQR_line_MHz": 1.82}}}, "structure": {"cell": {"a": 3.691, "b": 13.65, "c": 6.978}, "sites": [["La", "4c", 0, 0.4638, 0.25], ["Cu", "8f", 0, 0.1387, 0.0676], ["Sn", "4c", 0, 0.7428, 0.25], ["N", "4a", 0, 0, 0]], "relaxed_in": "r²SCAN", "starting_structure": "a calculated one from the Alexandria database"}, "ground_state": {"method": "r²SCAN", "program": "dft", "energy_above_hull_meV_per_atom": 70, "magnetic_order": "none"}, "notes_on_the_results": {"notes": ["By Löwdin's projections, Cu's d orbitals hold 9.69 electrons, and dxy + dx²−y² − (dxz + dyz)/2 − dz² is +0.07, with z along the axis of Vzz. These counts move charge from anions to cations, so they compare only between sites with like neighbours, and to about 0.03 electron. A positive imbalance makes Vzz more positive, but uneven p orbitals, which aren't counted, often outweigh it.", "At La, Sn and N, a coarser mesh of k-points may change the gradient by up to a quarter, or by 0.04 × 10²¹ V/m² where it is small.", "Where the asymmetry is near 1, Vzz's sign and axis say little."]}, "run_times": {"this_property": ["r²SCAN single point with electric field gradients, 2 runs (10 atoms): 21 s (1,080 k-points) and 43 s (2,160 k-points) on 16 vCPUs (AMD EPYC).", "r²SCAN single point (10 atoms, 540 k-points): 54 s on 4 vCPUs (AMD EPYC).", "Together these used 21 vCPU-minutes."]}}